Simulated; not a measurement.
{"formula": "Li2NpN2", "space_group": "P-3m1", "property": "orbital make-up of the electronic states", "method": {"name": "r²SCAN, with Löwdin's projections of the states", "program": "our DFT code", "known_error": "In our tests on 61 crystals, our DFT code and VASP agreed within 0.05 eV on a centre and 1 point on a share nine times in ten, but another choice of orbitals often changes a share by 10 to 60% of itself, and typically moves a centre by 0.1 eV, or by 0.3 for an early metal's d and 0.7 for a metal's p."}, "notes": ["Our DFT code projects the states on free atoms' orbitals, made orthogonal by Löwdin's method, and our own script averages over energy, so counts and shares are approximate.", "A shell's centre is the mean energy of the middle 80% of its filled states, over all its element's atoms, and its marks are the means around their 10% and 90% points. Its count includes its share of the bonds, so a formally empty shell has one too.", "What a shell has below the lowest energy that is counted, as in the 2s bands of N, O and F, is left out, so its count can be short.", "Energies are from the valence-band top, and states are counted down to −12 eV. A shell may have gaps between its marks, so its centre is a mean and needn't be a level. Weight in a distant band can pull a mark far out, and the centre too.", "In reality the 5f states of Np are much changed by spin–orbit coupling and by correlation, which are left out, so their figures are only a rough guide.", "The shares of the highest filled and the lowest empty state are means over any states that are degenerate with them. Those within 0.3 eV can differ, since a flatter band nearby can outweigh that state.", "The rest of the states lies in shells that aren't named, such as most elements' outer s, or in no orbital, as between the atoms. Most metals' empty p shells aren't projected on, so their neighbours' counts and shares take in part of that weight.", "The d shell of Np is wide enough to take in part of the neighbours' states, so its weight in the filled states can be too high.", "The remaining notes are on the crystal's structure and ground state.", "A partly filled 5f shell has several states in r²SCAN, and a calculation can end in one that is up to 0.1 eV per atom above the lowest, with another gap and another ranking of the magnetic orders.", "The ground state's moments on neptunium are the spins alone, without the orbital moments that spin–orbit coupling brings. The real moments on neptunium, and their order, may be quite different, or they may vanish.", "r²SCAN puts the filled 5f levels of neptunium too high and the empty ones too low, so the real gap may be much wider than r²SCAN's.", "With spin–orbit coupling a gap in r²SCAN is usually too narrow, so it needn't be nearer the real one than the gap without.", "r²SCAN can choose the wrong magnetic order, or give one to a crystal that really has none."], "caution": "The crystal's structure or ground state is in some doubt; see the notes after the results.", "values": {"filled_shells": {"Np 6d": {"electrons_per_atom": 1.8, "centre_eV": -3.25, "lower_mark_eV": -4.4, "upper_mark_eV": -1.8}, "Np 5f": {"electrons_per_atom": 3.9, "centre_eV": -0.73, "lower_mark_eV": -2.8, "upper_mark_eV": -0.1}, "N 2p": {"electrons_per_atom": 4.1, "centre_eV": -2.78, "lower_mark_eV": -4.0, "upper_mark_eV": -1.7}}, "shares_within_0.3_eV_of_the_valence_band_top_percent": {"Np 5f": 89, "N 2p": 7, "Np 6d": 2, "the rest": 2}, "shares_within_0.3_eV_of_the_conduction_band_bottom_percent": {"Np 5f": 74, "Np 6d": 18, "N 2p": 4, "the rest": 3}, "shares_of_the_highest_filled_state_percent": {"Np 5f": 83, "N 2p": 15, "the rest": 3}, "shares_of_the_lowest_empty_state_percent": {"Np 5f": 80, "Np 6d": 17, "N 2p": 1, "the rest": 2}}, "structure": {"cell": {"a": 3.5, "c": 5.503}, "sites": [["Li", "2d", "1/3", "2/3", 0.3944], ["Np", "1a", 0, 0, 0], ["N", "2d", "1/3", "2/3", 0.772]], "relaxed_in": "r²SCAN", "starting_structure": "a calculated one, made by putting other elements into a structure from the Materials Project or the Crystallography Open Database and relaxing it with the learned potential PET-OMat"}, "ground_state": {"method": "r²SCAN", "program": "our DFT code", "energy_above_hull_meV_per_atom": 0, "magnetic_order": "antiferromagnetic", "kind_of_order_is_decided_in_this_method": false}, "notes_on_the_results": {"notes": ["The remaining notes are on the crystal's structure and ground state.", "The magnetic order is undecided, since the lowest states are too close to rank with confidence.", "The gap depends on the order: in r²SCAN and on the same k-points, another state, with a net moment of 3.0 μB per formula unit, has a gap that is 0.25 eV narrower."]}, "run_times": {"this_property": ["Our DFT code, r²SCAN single point with density of states (10 atoms, 300 k-points, 1,620-point k-mesh for the density of states, spin-polarised): 11 s on 16 vCPUs (AMD EPYC)."]}}